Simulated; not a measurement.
{"formula": "MgGe3Br8", "space_group": "R-3m", "property": "relaxed structure and formation energy", "method": {"name": "r²SCAN+rVV10", "program": "dft", "known_error": "On layered crystals in our tests, it missed measured formation enthalpies by 0.08 eV per atom and volumes by 1.9% on average. Its competing phases and elements may have used any of our builds. Put on one zero, their energies agreed within 0.13 meV per atom in nine of ten, but about one magnetic run in fifty ended in another state."}, "notes": ["A learned potential took the relaxation's first steps, and DFT finished it. No distortion of lower symmetry was looked for, except any that an order of spins or orbitals brings, so the crystal may be unstable against one.", "The hull is built from a list of measured and predicted phases of these elements, in the same method. Most of those were relaxed by a learned potential and then loosely by DFT, which in a few left the potential's cell as it was.", "A label such as Br1 counts that element's sites, in the structure's order.", "The formation energy is relative to hcp Mg, diamond Ge and solid Br₂.", "Our list of phases has no other structure of this formula, so none was compared.", "The gap of a halide in r²SCAN+rVV10 is typically 25 to 35% too narrow, by our tests."], "values": {"formation_energy_eV_per_atom": -0.834, "energy_above_hull_meV_per_atom": 16, "cohesive_energy_eV_per_atom": 2.99, "band_gap_eV": 2.7, "gap_is_direct": false, "least_direct_gap_eV": 2.83, "density_g_per_cm3": 4.25, "volume_Å3_per_atom": 28.7, "magnetic_order": "none", "dimensions_of_bonding": 2, "is_polar": false, "nearest_neighbours_Å": {"Mg–Br": 2.69, "Ge–Br": 2.8}, "neighbours": {"Mg": "6 Br at 2.69 Å [MgBr₆ octahedron]", "Ge": "6 Br (2 at 2.80 and 4 at 2.81 Å) [GeBr₆ octahedron, angles 85 to 95°]", "Br1": "3 Ge at 2.80 Å", "Br2": "1 Mg at 2.69 Å and 2 Ge at 2.81 Å"}, "shortest_distances_of_other_pairs_Å": {"Mg–Ge": 3.97, "Ge–Ge": 3.97}, "lowest_mixture_of_other_formulas": [{"formula": "GeBr2", "space_group": "P2_1/c", "share_of_atoms": 0.75, "formation_energy_eV_per_atom": -0.563, "structure_is_from": "the Materials Project"}, {"formula": "MgBr2", "space_group": "P-3m1", "share_of_atoms": 0.25, "formation_energy_eV_per_atom": -1.71, "structure_is_from": "the Materials Project"}], "energy_above_that_mixture_meV_per_atom": 16}, "structure": {"cell": {"a": 7.933, "c": 18.962}, "sites": [["Mg", "3a", 0, 0, 0], ["Ge", "9e", 0.5, 0, 0], ["Br", "6c", 0, 0, 0.2481], ["Br", "18h", 0.1598, 0.8402, 0.082]], "relaxed_in": "r²SCAN+rVV10", "before_relaxation": {"source": "a calculated one from the Alexandria database", "space_group": "R-3m", "cell": {"a": 8.062, "c": 21.198}, "sites": [["Mg", "3a", 0, 0, 0], ["Ge", "9e", 0.5, 0, 0], ["Br", "6c", 0, 0, 0.2567], ["Br", "18h", 0.1595, 0.8405, 0.0734]]}}, "notes_on_the_results": {"notes": ["Through its 6 Br, Mg shares edges with 6 Ge. Through its 6 Br, Ge shares edges with 2 Mg and 4 Ge.", "The strongest bonds, judged by their lengths, form layers, and the shortest contact between those is Br–Br at 3.84 Å.", "No moments survive from a start with parallel spins.", "The band gap is indirect, from the zone-boundary point k = (0, 0.5, 1) to the zone-boundary point k = (0, 0, 1.5). The least direct gap lies at the zone-boundary point k = (0, 0, 1.5). Here k is in the reciprocal axes of the conventional cell."]}, "run_times": {"relaxation_and_ground_state": ["The learned potential PET-MAD, first guess at the structure, which DFT may not use (12 atoms): 20 s on 4 vCPUs (Intel Xeon).", "r²SCAN+rVV10 single point (12 atoms, 3×3×3 k-mesh, spin-polarised): 10 s on 4 vCPUs (Intel Xeon).", "r²SCAN+rVV10 relaxation (12 atoms, 3×3×3 k-mesh, 6 steps): 11 s on 4 vCPUs (Intel Xeon).", "r²SCAN+rVV10 relaxation (12 atoms, 5×5×5 k-mesh, 2 steps): 4 s on 16 vCPUs (AMD EPYC).", "r²SCAN+rVV10 single point with band energies (12 atoms, 3×3×3 k-mesh, bands at 41 k-points): 3 s on 16 vCPUs (AMD EPYC).", "r²SCAN+rVV10 single point with band energies, 2 runs (12 atoms, 3×3×3 k-mesh): 8 s (bands at 15 k-points) and 17 s (bands at 24 k-points) on 4 vCPUs (Intel Xeon).", "Together these used 6.3 vCPU-minutes."]}}